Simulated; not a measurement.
{"material": "CoSn₂ on ZnSe(001)", "family": "metallic compounds on III–V and II–VI semiconductors", "design": {"semiconductor": "ZnSe", "face": "(001)", "contact": "CoSn2"}, "name": "CoSn₂ on ZnSe(001)", "semiconductor": "ZnSe", "semiconductor_face": "(001)", "contact": "CoSn2", "contact_structure": "relaxed from COD 1524261", "contact_space_group": "I4/mcm", "spin": "none, so any magnetic order is left out", "terminating_element": null, "segregated_element": null, "method": "Periodic cells of alternating semiconductor and contact, each with two interfaces and its own orientation of the contact, which takes the strain. The learned potential PET-MAD chose each cell's endings and arrangement. Our DFT code then relaxed all but the semiconductor's middle in r²SCAN (PAW, 480 eV). A barrier joins r²SCAN's Fermi level to the bulk's HSE06 band edges through the electrostatic potential in that middle, with spin–orbit coupling in the valence edge. It and the interface energy are means of the cell's two interfaces. The interface energy is against the bulk semiconductor and the strained contact, whose strain energy is the learned potential's, at the chemical potentials given, which are in the middle of any range that is left free, and against the pure element for any added atoms. That with no reservoir has each cell at the potentials that favour it least, of those that the two crystals allow. A relaxation has settled once its forces are under 0.12 eV/Å and the next step promises under 0.03 eV, or once they are under 0.35 eV/Å and two steps have gained under 0.03 eV.", "check_against_measurements": {"summary": "This method failed its comparison with measurements on such contacts. Against 47 published barriers of cleanly laid contacts on III–V crystals, nearly all pure metals and two on an antimony-covered face, it was 0.30 eV off (root mean square), and 0.19 eV too low on average. The difference between two contacts on one crystal was 0.22 eV off, which is worse than the 0.17 eV of predicting none, though the difference between two semiconductors under one metal did beat that. These compounds, the ordered alloys and interface energies are unchecked. So these values are this method's, and aren't known to be a real contact's.", "properties": {}}, "notes": ["every interface is clean and at 0 K; the search lets the outer 3 to 4 Å of each crystal mix, which for a reactive metal can take up most or all of the contact, as that may be only 11 Å thick", "the search is short and can miss the lowest arrangement, and the barriers have no image lowering or band bending", "the k-mesh is shifted to leave out the zone's centre, so states at a band's very edge aren't sampled; a negative barrier means that the Fermi level lies in the band, and its size is rough", "VASP supplied the band edges' small steps from the k-mesh to the true extrema, and the spin–orbit shift", "the comparison with measurements above has no II–VI crystal; in a separate one, electron barriers on ZnS, ZnTe and CdTe were nearly 0.4 eV too low"], "caution": "Some of these results are doubtful; see the notes after them.", "electron_barrier_eV": 1.05, "hole_barrier_eV": 1.24, "hse06_band_gap_eV": 2.29, "interface_energy_J_per_m2": 0.52, "interface_energy_with_no_reservoir_J_per_m2": 0.98, "values_are": "means over the cells", "cells_without_a_result": 0, "barrier_standard_error_eV": 0.07, "barrier_standard_error_is": "from the 0.14 eV by which such a contact's cells usually scatter", "chemical_potentials_against_the_elements_eV": {"Zn": -0.85, "Se": -0.85, "Co": 0.03, "Sn": 0.03}, "cells": [{"contact_face": "(001)", "contact_strains_percent": [0.5, 0.4], "area_angstrom2": 80.3, "formula": "Co17Se46Sn39Zn40", "electron_barrier_eV": 1.18, "hole_barrier_eV": 1.11, "interface_energy_J_per_m2": 0.67, "rough_electron_barriers_at_the_semiconductors_upper_and_lower_faces_from_the_field_in_its_middle_eV": [0.97, 1.38], "k_mesh": [4, 4, 1], "largest_force_eV_per_angstrom": 0.058, "relaxation_settled": true, "thickest_mixed_layer_angstrom": 0.3, "contact_atoms": 56, "contact_atoms_over_3.6_angstrom_from_the_semiconductors": 38, "structure_from_the_learned_potential": {"lattice_angstrom": [[4.007, 8.015, 0.0], [-8.015, 4.007, 0.0], [-0.616, 4.358, 38.527]], "species": ["Co", "Co", "Co", "Co", "Sn", "Sn", "Sn", "Sn", "Sn", "Sn", "Sn", "Sn", "Co", "Se", "Se", "Se", "Se", "Se", "Zn", "Zn", "Zn", "Zn", "Zn", "Se", "Se", "Se", "Se", "Se", "Zn", "Zn", "Zn", "Zn", "Zn", "Se", "Se", "Se", "Se", "Se", "Zn", "Zn", "Zn", "Zn", "Zn", "Se", "Se", "Se", "Se", "Se", "Zn", "Zn", "Zn", "Zn", "Zn", "Se", "Se", "Se", "Se", "Se", "Zn", "Zn", "Zn", "Zn", "Zn", "Se", "Se", "Se", "Se", "Se", "Zn", "Zn", "Zn", "Zn", "Zn", "Se", "Se", "Se", "Se", "Se", "Zn", "Zn", "Zn", "Zn", "Zn", "Se", "Se", "Se", "Se", "Se", "Zn", "Zn", "Zn", "Zn", "Zn", "Se", "Se", "Se", "Se", "Se", "Sn", "Sn", "Sn", "Se", "Sn", "Sn", "Sn", "Sn", "Co", "Co", "Co", "Co", "Sn", "Sn", "Sn", "Sn", "Sn", "Sn", "Sn", "Sn", "Co", "Co", "Co", "Co", "Sn", "Sn", "Sn", "Sn", "Sn", "Sn", "Sn", "Sn", "Co", "Co", "Co", "Co", "Sn", "Sn", "Sn", "Sn", "Sn", "Sn", "Sn", "Sn"], "cartesian_positions_angstrom": [[-3.992, 4.011, -15.376], [0.02, 2.002, -15.358], [2.026, 6.014, -15.306], [-1.984, 8.012, -15.076], [1.638, 3.688, -13.956], [2.409, 8.344, -13.954], [-3.638, 6.397, -13.837], [-0.333, 9.628, -13.837], [-0.254, 6.244, -13.823], [-3.715, 9.787, -13.823], [-6.363, 4.436, -13.785], [-1.601, 3.571, -13.753], [-3.99, 4.005, -12.847], [-0.012, 1.993, -11.464], [-4.01, 9.421, -11.248], [-4.049, 2.264, -11.244], [-3.96, 5.742, -11.245], [0.014, 6.604, -11.243], [2.009, 6.012, -10.002], [-6.135, 6.027, -9.953], [-1.887, 1.986, -9.941], [-1.925, 6.007, -9.908], [-2.08, 10.021, -9.905], [1.984, 4.016, -8.524], [2.026, 8.004, -8.518], [-6.042, 4.021, -8.512], [-1.97, 3.995, -8.506], [-2.002, 8.013, -8.463], [-4.006, 4.008, -7.12], [-4.023, 8.014, -7.088], [0.019, 8.014, -7.086], [0.01, 4.004, -7.076], [4.003, 8.019, -7.074], [0.003, 10.027, -5.674], [-4.011, 6.003, -5.674], [-4.012, 10.017, -5.662], [0.0, 2.004, -5.653], [0.004, 6.011, -5.661], [2.004, 6.011, -4.25], [-2.004, 2.004, -4.25], [-2.004, 6.011, -4.25], [-2.004, 10.018, -4.25], [-6.011, 6.011, -4.25], [2.004, 8.014, -2.834], [-2.004, 4.007, -2.834], [-2.004, 8.014, -2.834], [-6.011, 4.007, -2.834], [-6.011, 8.014, -2.834], [-4.007, 8.014, -1.417], [0.0, 0.0, -1.417], [0.0, 4.007, -1.417], [0.0, 8.014, -1.417], [-4.007, 4.007, -1.417], [-4.007, 10.018, 0.0], [0.0, 2.004, 0.0], [0.0, 6.011, 0.0], [0.0, 10.018, 0.0], [-4.007, 6.011, 0.0], [-2.004, 6.011, 1.417], [-2.004, 10.018, 1.417], [-6.011, 6.011, 1.417], [2.004, 6.011, 1.417], [-2.004, 2.004, 1.417], [-2.004, 8.014, 2.834], [-6.011, 4.007, 2.834], [-6.011, 8.014, 2.834], [2.004, 8.014, 2.834], [-2.004, 4.007, 2.834], [0.0, 4.007, 4.25], [0.0, 8.014, 4.25], [-4.007, 4.007, 4.25], [-4.007, 8.014, 4.25], [0.0, 0.0, 4.25], [0.006, 6.008, 5.68], [-0.015, 10.012, 5.671], [-4.008, 6.014, 5.664], [-4.025, 10.021, 5.668], [0.012, 2.007, 5.675], [-2.006, 1.987, 7.058], [-2.008, 6.033, 7.077], [-2.027, 10.026, 7.08], [-5.996, 6.023, 7.093], [2.003, 5.991, 7.109], [-1.999, 3.995, 8.471], [1.997, 8.011, 8.505], [-5.973, 4.023, 8.5], [-2.111, 8.029, 8.506], [-5.967, 8.0, 8.579], [-0.063, 8.045, 9.822], [-3.994, 11.933, 9.877], [0.013, 4.049, 9.874], [-3.961, 4.037, 9.926], [-4.039, 7.972, 10.131], [-0.478, 6.052, 11.129], [-0.07, 1.952, 11.297], [-3.946, 2.007, 11.311], [-3.593, 10.062, 11.331], [-3.976, 5.883, 11.546], [-6.144, 5.585, 13.11], [-2.035, 1.273, 13.133], [0.689, 6.484, 13.403], [-5.912, 8.165, 13.469], [-4.222, 10.742, 13.847], [-1.912, 4.556, 13.893], [-2.369, 7.906, 13.94], [-4.913, 2.513, 13.972], [-6.524, 4.239, 15.169], [-2.63, 2.49, 15.254], [-4.561, 8.507, 15.324], [-0.768, 6.326, 15.411], [-6.242, 6.669, 16.32], [-0.905, 0.758, 16.343], [-0.207, 8.677, 16.414], [1.699, 6.058, 16.495], [-4.254, 4.09, 16.537], [-3.016, 6.703, 16.593], [-0.857, 3.989, 16.59], [-2.881, 10.02, 16.599], [-4.604, 8.379, 17.918], [-2.605, 2.374, 17.877], [-6.615, 4.342, 17.889], [-0.6, 6.363, 17.95], [-4.99, 6.043, 19.208], [1.078, 8.047, 19.182], [-4.28, 10.725, 19.235], [-2.289, 4.702, 19.24], [1.083, 4.699, 19.216], [-4.935, 2.703, 19.22], [-2.264, 8.045, 19.239], [-0.261, 2.0, 19.174], [-6.603, 4.353, 20.659], [-0.587, 6.363, 20.544], [-4.597, 8.378, 20.535], [-2.588, 2.358, 20.532], [-2.92, 10.028, 21.956], [-0.914, 4.022, 21.888], [-6.284, 6.707, 21.95], [-0.266, 8.704, 21.886], [-0.935, 0.688, 21.947], [-2.934, 6.711, 21.959], [-4.256, 4.033, 21.956], [1.745, 6.028, 21.947]]}, "structure_relaxed_in_r2scan": {"lattice_angstrom": [[4.007, 8.015, 0.0], [-8.015, 4.007, 0.0], [-0.624, 4.371, 38.548]], "species": ["Co", "Co", "Co", "Co", "Sn", "Sn", "Sn", "Sn", "Sn", "Sn", "Sn", "Sn", "Co", "Se", "Se", "Se", "Se", "Se", "Zn", "Zn", "Zn", "Zn", "Zn", "Se", "Se", "Se", "Se", "Se", "Zn", "Zn", "Zn", "Zn", "Zn", "Se", "Se", "Se", "Se", "Se", "Zn", "Zn", "Zn", "Zn", "Zn", "Se", "Se", "Se", "Se", "Se", "Zn", "Zn", "Zn", "Zn", "Zn", "Se", "Se", "Se", "Se", "Se", "Zn", "Zn", "Zn", "Zn", "Zn", "Se", "Se", "Se", "Se", "Se", "Zn", "Zn", "Zn", "Zn", "Zn", "Se", "Se", "Se", "Se", "Se", "Zn", "Zn", "Zn", "Zn", "Zn", "Se", "Se", "Se", "Se", "Se", "Zn", "Zn", "Zn", "Zn", "Zn", "Se", "Se", "Se", "Se", "Se", "Sn", "Sn", "Sn", "Se", "Sn", "Sn", "Sn", "Sn", "Co", "Co", "Co", "Co", "Sn", "Sn", "Sn", "Sn", "Sn", "Sn", "Sn", "Sn", "Co", "Co", "Co", "Co", "Sn", "Sn", "Sn", "Sn", "Sn", "Sn", "Sn", "Sn", "Co", "Co", "Co", "Co", "Sn", "Sn", "Sn", "Sn", "Sn", "Sn", "Sn", "Sn"], "cartesian_positions_angstrom": [[-3.981, 4.003, -15.359], [0.03, 1.995, -15.34], [2.034, 6.027, -15.303], [-1.982, 8.022, -15.08], [1.62, 3.676, -13.924], [2.416, 8.364, -13.965], [-3.618, 6.389, -13.855], [-0.345, 9.647, -13.85], [-0.246, 6.235, -13.838], [-3.714, 9.784, -13.843], [-6.352, 4.467, -13.756], [-1.602, 3.547, -13.724], [-3.988, 4.011, -12.877], [-0.021, 1.97, -11.444], [-4.013, 9.427, -11.253], [-4.049, 2.267, -11.239], [-3.964, 5.757, -11.24], [0.008, 6.623, -11.247], [2.002, 6.011, -10.012], [-6.125, 6.024, -9.941], [-1.904, 1.976, -9.923], [-1.928, 6.004, -9.907], [-2.079, 10.025, -9.907], [1.983, 4.018, -8.52], [2.02, 7.993, -8.504], [-6.048, 4.019, -8.495], [-1.967, 3.994, -8.495], [-2.004, 8.014, -8.461], [-4.007, 4.008, -7.115], [-4.025, 8.011, -7.09], [0.013, 8.015, -7.083], [0.014, 4.003, -7.068], [3.996, 8.016, -7.064], [0.004, 10.026, -5.671], [-4.012, 6.004, -5.672], [-4.012, 10.012, -5.658], [0.0, 2.003, -5.649], [0.004, 6.012, -5.657], [2.004, 6.011, -4.25], [-2.004, 2.004, -4.25], [-2.004, 6.011, -4.25], [-2.004, 10.018, -4.25], [-6.011, 6.011, -4.25], [2.004, 8.014, -2.834], [-2.004, 4.007, -2.834], [-2.004, 8.014, -2.834], [-6.011, 4.007, -2.834], [-6.011, 8.014, -2.834], [-4.007, 8.014, -1.417], [0.0, 0.0, -1.417], [0.0, 4.007, -1.417], [0.0, 8.014, -1.417], [-4.007, 4.007, -1.417], [-4.007, 10.018, 0.0], [0.0, 2.004, 0.0], [0.0, 6.011, 0.0], [0.0, 10.018, 0.0], [-4.007, 6.011, 0.0], [-2.004, 6.011, 1.417], [-2.004, 10.018, 1.417], [-6.011, 6.011, 1.417], [2.004, 6.011, 1.417], [-2.004, 2.004, 1.417], [-2.004, 8.014, 2.834], [-6.011, 4.007, 2.834], [-6.011, 8.014, 2.834], [2.004, 8.014, 2.834], [-2.004, 4.007, 2.834], [0.0, 4.007, 4.25], [0.0, 8.014, 4.25], [-4.007, 4.007, 4.25], [-4.007, 8.014, 4.25], [0.0, 0.0, 4.25], [0.004, 6.008, 5.681], [-0.016, 10.011, 5.668], [-4.005, 6.013, 5.66], [-4.025, 10.022, 5.664], [0.016, 2.007, 5.672], [-2.004, 1.986, 7.049], [-2.008, 6.035, 7.081], [-2.029, 10.023, 7.078], [-5.992, 6.022, 7.088], [2.003, 5.992, 7.103], [-1.995, 3.992, 8.455], [1.999, 8.013, 8.492], [-5.974, 4.02, 8.487], [-2.116, 8.033, 8.5], [-5.958, 8.001, 8.561], [-0.063, 8.051, 9.814], [-3.994, 11.935, 9.868], [0.022, 4.054, 9.861], [-3.955, 4.027, 9.907], [-4.048, 7.975, 10.142], [-0.476, 6.054, 11.097], [-0.056, 1.956, 11.279], [-3.932, 2.005, 11.309], [-3.583, 10.07, 11.327], [-3.973, 5.87, 11.519], [-6.129, 5.59, 13.084], [-2.017, 1.29, 13.133], [0.686, 6.458, 13.4], [-5.894, 8.161, 13.429], [-4.189, 10.71, 13.882], [-1.886, 4.529, 13.876], [-2.368, 7.88, 13.938], [-4.911, 2.5, 13.979], [-6.524, 4.257, 15.152], [-2.647, 2.478, 15.281], [-4.573, 8.506, 15.321], [-0.778, 6.334, 15.418], [-6.233, 6.671, 16.336], [-0.901, 0.765, 16.346], [-0.197, 8.67, 16.412], [1.689, 6.051, 16.491], [-4.259, 4.094, 16.522], [-3.025, 6.696, 16.581], [-0.86, 3.994, 16.584], [-2.88, 10.032, 16.624], [-4.595, 8.384, 17.934], [-2.618, 2.385, 17.893], [-6.624, 4.345, 17.895], [-0.611, 6.38, 17.942], [-5.006, 6.06, 19.218], [1.07, 8.044, 19.181], [-4.284, 10.726, 19.253], [-2.292, 4.717, 19.242], [1.078, 4.714, 19.235], [-4.935, 2.72, 19.233], [-2.272, 8.044, 19.257], [-0.272, 1.996, 19.19], [-6.608, 4.362, 20.673], [-0.603, 6.374, 20.579], [-4.61, 8.39, 20.576], [-2.582, 2.358, 20.535], [-2.911, 10.028, 21.964], [-0.919, 4.026, 21.892], [-6.293, 6.722, 21.953], [-0.251, 8.709, 21.901], [-0.942, 0.699, 21.965], [-2.928, 6.728, 21.981], [-4.265, 4.034, 21.96], [1.742, 6.029, 21.98]]}}, {"contact_face": "(101)", "contact_strains_percent": [-3.7, -4.7], "area_angstrom2": 96.3, "formula": "Co26Se54Sn56Zn48", "electron_barrier_eV": 0.89, "hole_barrier_eV": 1.4, "interface_energy_J_per_m2": 0.45, "rough_electron_barriers_at_the_semiconductors_upper_and_lower_faces_from_the_field_in_its_middle_eV": [0.84, 0.94], "k_mesh": [4, 2, 1], "largest_force_eV_per_angstrom": 0.062, "relaxation_settled": true, "thickest_mixed_layer_angstrom": 0.0, "contact_atoms": 82, "contact_atoms_over_3.6_angstrom_from_the_semiconductors": 68, "structure_from_the_learned_potential": {"lattice_angstrom": [[8.015, 0.0, 0.0], [0.0, 12.022, 0.0], [-1.36, 3.415, 40.904]], "species": ["Sn", "Sn", "Sn", "Co", "Sn", "Co", "Co", "Co", "Sn", "Sn", "Sn", "Sn", "Sn", "Sn", "Sn", "Sn", "Se", "Se", "Se", "Se", "Se", "Se", "Zn", "Zn", "Zn", "Zn", "Zn", "Zn", "Se", "Se", "Se", "Se", "Se", "Se", "Zn", "Zn", "Zn", "Zn", "Zn", "Zn", "Se", "Se", "Se", "Se", "Se", "Se", "Zn", "Zn", "Zn", "Zn", "Zn", "Zn", "Se", "Se", "Se", "Se", "Se", "Se", "Zn", "Zn", "Zn", "Zn", "Zn", "Zn", "Se", "Se", "Se", "Se", "Se", "Se", "Zn", "Zn", "Zn", "Zn", "Zn", "Zn", "Se", "Se", "Se", "Se", "Se", "Se", "Zn", "Zn", "Zn", "Zn", "Zn", "Zn", "Se", "Se", "Se", "Se", "Se", "Se", "Zn", "Zn", "Zn", "Zn", "Zn", "Zn", "Se", "Se", "Se", "Se", "Se", "Se", "Zn", "Zn", "Zn", "Zn", "Zn", "Zn", "Se", "Se", "Se", "Se", "Se", "Se", "Sn", "Co", "Sn", "Co", "Sn", "Sn", "Sn", "Sn", "Sn", "Sn", "Sn", "Sn", "Co", "Co", "Co", "Co", "Sn", "Sn", "Sn", "Sn", "Sn", "Sn", "Co", "Co", "Co", "Co", "Sn", "Sn", "Sn", "Sn", "Sn", "Sn", "Sn", "Sn", "Co", "Co", "Co", "Co", "Sn", "Sn", "Sn", "Sn", "Sn", "Sn", "Sn", "Sn", "Co", "Co", "Co", "Co", "Sn", "Sn", "Sn", "Sn", "Sn", "Sn", "Sn", "Sn", "Co", "Co", "Co", "Co", "Sn", "Sn", "Sn", "Sn"], "cartesian_positions_angstrom": [[2.327, 0.05, -15.504], [6.271, 2.876, -15.545], [6.256, 9.182, -15.463], [7.938, 7.219, -15.519], [2.253, 6.083, -15.412], [0.121, 1.211, -15.409], [3.791, 10.076, -15.313], [3.945, 4.168, -15.278], [5.737, 6.121, -14.881], [1.691, 3.105, -14.719], [1.471, 9.024, -14.662], [4.706, 11.519, -13.444], [4.031, 8.142, -13.389], [7.55, 0.253, -13.19], [7.637, 4.354, -12.887], [4.604, 3.922, -12.868], [0.067, 10.097, -11.613], [3.965, 1.776, -11.383], [4.131, 9.921, -11.31], [7.929, 2.1, -11.251], [3.972, 5.972, -11.241], [7.985, 6.346, -11.261], [1.952, 10.069, -10.031], [6.217, 10.002, -9.98], [2.011, 2.003, -9.904], [1.931, 5.972, -9.883], [6.013, 6.03, -9.87], [5.898, 1.974, -9.848], [2.017, 8.064, -8.561], [2.016, 12.006, -8.529], [6.027, 11.975, -8.508], [5.976, 3.999, -8.49], [6.043, 8.055, -8.493], [1.973, 3.982, -8.482], [4.01, 8.054, -7.106], [0.037, 8.019, -7.086], [4.016, 12.007, -7.083], [0.014, -0.007, -7.082], [3.986, 4.015, -7.062], [7.982, 3.988, -7.068], [4.006, 1.996, -5.674], [4.003, 6.038, -5.685], [4.005, 10.024, -5.661], [-0.001, 1.988, -5.665], [0.003, 6.008, -5.679], [0.007, 10.015, -5.667], [6.011, 10.018, -4.25], [6.011, 2.004, -4.25], [6.011, 6.011, -4.25], [2.004, 10.018, -4.25], [2.004, 2.004, -4.25], [2.004, 6.011, -4.25], [6.011, 12.022, -2.834], [6.011, 4.007, -2.834], [6.011, 8.014, -2.834], [2.004, 12.022, -2.834], [2.004, 4.007, -2.834], [2.004, 8.014, -2.834], [0.0, 8.014, -1.417], [0.0, 0.0, -1.417], [0.0, 4.007, -1.417], [4.007, 8.014, -1.417], [4.007, 0.0, -1.417], [4.007, 4.007, -1.417], [0.0, 10.018, 0.0], [0.0, 2.004, 0.0], [0.0, 6.011, 0.0], [4.007, 10.018, 0.0], [4.007, 2.004, 0.0], [4.007, 6.011, 0.0], [2.004, 6.011, 1.417], [2.004, 10.018, 1.417], [2.004, 2.004, 1.417], [6.011, 6.011, 1.417], [6.011, 10.018, 1.417], [6.011, 2.004, 1.417], [2.004, 8.014, 2.834], [2.004, 12.022, 2.834], [2.004, 4.007, 2.834], [6.011, 8.014, 2.834], [6.011, 12.022, 2.834], [6.011, 4.007, 2.834], [4.007, 4.007, 4.25], [4.007, 8.014, 4.25], [4.007, 0.0, 4.25], [0.0, 4.007, 4.25], [0.0, 8.014, 4.25], [0.0, 0.0, 4.25], [3.995, 6.017, 5.658], [4.007, 10.022, 5.692], [4.023, 1.989, 5.675], [0.005, 6.022, 5.663], [-0.005, 10.02, 5.696], [-0.02, 1.991, 5.675], [6.005, 6.014, 7.034], [2.002, 1.97, 7.037], [2.003, 6.059, 7.073], [2.003, 10.0, 7.106], [6.008, 1.948, 7.12], [6.007, 10.06, 7.114], [2.006, 4.0, 8.402], [6.014, 4.019, 8.448], [5.983, 8.005, 8.487], [1.991, 0.0, 8.525], [2.018, 8.016, 8.574], [6.012, 12.007, 8.641], [3.985, 4.039, 9.789], [0.027, 3.967, 9.79], [7.947, 8.033, 9.897], [3.923, -0.002, 10.001], [0.077, 11.96, 10.029], [4.071, 8.094, 9.984], [4.087, 2.136, 11.312], [0.144, 5.931, 11.283], [7.966, 2.083, 11.361], [7.905, 9.923, 11.468], [3.882, 5.975, 11.346], [3.955, 10.034, 11.527], [6.008, 4.843, 12.589], [6.03, 2.284, 12.739], [1.905, 8.515, 12.726], [2.012, 5.814, 12.836], [1.991, 3.115, 12.936], [5.923, 11.742, 13.068], [0.536, 11.585, 14.721], [4.487, 8.642, 14.725], [4.455, 2.478, 14.703], [0.336, 5.646, 14.681], [3.655, 5.586, 14.95], [7.638, 2.505, 15.018], [2.092, 7.646, 15.065], [6.065, 4.586, 15.066], [2.084, 1.629, 15.12], [6.102, 10.563, 15.262], [7.733, 8.656, 15.307], [3.697, 11.628, 15.35], [2.159, 3.643, 16.718], [6.102, 6.602, 16.723], [2.176, 9.609, 16.792], [6.218, 0.605, 16.8], [3.77, 7.597, 17.212], [7.83, 10.591, 17.254], [3.803, 1.572, 17.191], [7.785, 4.589, 17.114], [1.395, 6.579, 17.458], [5.413, 9.578, 17.581], [1.396, 0.601, 17.516], [5.392, 3.59, 17.448], [3.865, 5.578, 18.9], [7.894, 8.567, 18.945], [3.88, 11.594, 18.942], [7.873, 2.594, 18.896], [5.481, 7.584, 19.327], [1.492, 10.595, 19.316], [5.5, 1.58, 19.272], [1.466, 4.577, 19.255], [3.089, 8.589, 19.647], [7.103, 11.595, 19.65], [3.092, 2.585, 19.6], [7.098, 5.585, 19.586], [1.581, 0.587, 21.08], [5.584, 3.571, 21.036], [1.574, 6.57, 21.076], [5.58, 9.597, 21.114], [3.178, 4.577, 21.343], [7.201, 7.587, 21.4], [3.165, 10.594, 21.406], [7.172, 1.571, 21.389], [0.809, 3.56, 21.753], [4.789, 6.598, 21.747], [0.779, 9.591, 21.798], [4.757, 0.602, 21.783], [3.302, 2.604, 23.363], [7.313, 5.587, 23.164], [3.261, 8.577, 23.243], [7.254, 11.623, 23.175], [4.923, 4.589, 23.342], [0.892, 7.566, 23.513], [4.83, 10.597, 23.476], [0.853, 1.575, 23.452], [2.501, 5.505, 23.945], [6.484, 8.494, 23.949], [2.436, 11.532, 23.927], [6.445, 2.581, 23.972]]}, "structure_relaxed_in_r2scan": {"lattice_angstrom": [[8.015, 0.0, 0.0], [0.0, 12.022, 0.0], [-1.338, 3.405, 40.947]], "species": ["Sn", "Sn", "Sn", "Co", "Sn", "Co", "Co", "Co", "Sn", "Sn", "Sn", "Sn", "Sn", "Sn", "Sn", "Sn", "Se", "Se", "Se", "Se", "Se", "Se", "Zn", "Zn", "Zn", "Zn", "Zn", "Zn", "Se", "Se", "Se", "Se", "Se", "Se", "Zn", "Zn", "Zn", "Zn", "Zn", "Zn", "Se", "Se", "Se", "Se", "Se", "Se", "Zn", "Zn", "Zn", "Zn", "Zn", "Zn", "Se", "Se", "Se", "Se", "Se", "Se", "Zn", "Zn", "Zn", "Zn", "Zn", "Zn", "Se", "Se", "Se", "Se", "Se", "Se", "Zn", "Zn", "Zn", "Zn", "Zn", "Zn", "Se", "Se", "Se", "Se", "Se", "Se", "Zn", "Zn", "Zn", "Zn", "Zn", "Zn", "Se", "Se", "Se", "Se", "Se", "Se", "Zn", "Zn", "Zn", "Zn", "Zn", "Zn", "Se", "Se", "Se", "Se", "Se", "Se", "Zn", "Zn", "Zn", "Zn", "Zn", "Zn", "Se", "Se", "Se", "Se", "Se", "Se", "Sn", "Co", "Sn", "Co", "Sn", "Sn", "Sn", "Sn", "Sn", "Sn", "Sn", "Sn", "Co", "Co", "Co", "Co", "Sn", "Sn", "Sn", "Sn", "Sn", "Sn", "Co", "Co", "Co", "Co", "Sn", "Sn", "Sn", "Sn", "Sn", "Sn", "Sn", "Sn", "Co", "Co", "Co", "Co", "Sn", "Sn", "Sn", "Sn", "Sn", "Sn", "Sn", "Sn", "Co", "Co", "Co", "Co", "Sn", "Sn", "Sn", "Sn", "Sn", "Sn", "Sn", "Sn", "Co", "Co", "Co", "Co", "Sn", "Sn", "Sn", "Sn"], "cartesian_positions_angstrom": [[2.31, 0.074, -15.513], [6.257, 2.889, -15.568], [6.243, 9.19, -15.484], [7.929, 7.237, -15.523], [2.226, 6.075, -15.448], [0.1, 1.233, -15.379], [3.782, 10.109, -15.287], [3.926, 4.191, -15.274], [5.757, 6.091, -14.894], [1.709, 3.097, -14.729], [1.507, 9.001, -14.743], [4.68, 11.524, -13.405], [4.059, 8.119, -13.394], [7.513, 0.258, -13.18], [7.654, 4.364, -12.883], [4.624, 3.921, -12.87], [0.066, 10.103, -11.604], [3.954, 1.788, -11.368], [4.122, 9.907, -11.302], [7.922, 2.085, -11.217], [3.976, 5.954, -11.23], [7.987, 6.359, -11.242], [1.936, 10.076, -10.036], [6.224, 10.0, -9.99], [2.001, 1.999, -9.897], [1.925, 5.967, -9.88], [6.016, 6.031, -9.866], [5.888, 1.967, -9.845], [2.018, 8.066, -8.553], [2.017, 12.003, -8.51], [6.025, 11.968, -8.493], [5.975, 3.997, -8.473], [6.043, 8.058, -8.48], [1.971, 3.98, -8.464], [4.007, 8.057, -7.115], [0.04, 8.018, -7.093], [4.018, 12.002, -7.085], [0.012, -0.01, -7.084], [3.985, 4.019, -7.06], [7.978, 3.985, -7.068], [4.006, 1.995, -5.667], [4.003, 6.041, -5.677], [4.005, 10.022, -5.651], [-0.001, 1.986, -5.656], [0.003, 6.009, -5.671], [0.007, 10.014, -5.659], [6.011, 10.018, -4.25], [6.011, 2.004, -4.25], [6.011, 6.011, -4.25], [2.004, 10.018, -4.25], [2.004, 2.004, -4.25], [2.004, 6.011, -4.25], [6.011, 12.022, -2.834], [6.011, 4.007, -2.834], [6.011, 8.014, -2.834], [2.004, 12.022, -2.834], [2.004, 4.007, -2.834], [2.004, 8.014, -2.834], [0.0, 8.014, -1.417], [0.0, 0.0, -1.417], [0.0, 4.007, -1.417], [4.007, 8.014, -1.417], [4.007, 0.0, -1.417], [4.007, 4.007, -1.417], [0.0, 10.018, 0.0], [0.0, 2.004, 0.0], [0.0, 6.011, 0.0], [4.007, 10.018, 0.0], [4.007, 2.004, 0.0], [4.007, 6.011, 0.0], [2.004, 6.011, 1.417], [2.004, 10.018, 1.417], [2.004, 2.004, 1.417], [6.011, 6.011, 1.417], [6.011, 10.018, 1.417], [6.011, 2.004, 1.417], [2.004, 8.014, 2.834], [2.004, 12.022, 2.834], [2.004, 4.007, 2.834], [6.011, 8.014, 2.834], [6.011, 12.022, 2.834], [6.011, 4.007, 2.834], [4.007, 4.007, 4.25], [4.007, 8.014, 4.25], [4.007, 0.0, 4.25], [0.0, 4.007, 4.25], [0.0, 8.014, 4.25], [0.0, 0.0, 4.25], [4.0, 6.019, 5.649], [4.009, 10.024, 5.683], [4.028, 1.986, 5.666], [0.01, 6.022, 5.651], [-0.001, 10.022, 5.686], [-0.02, 1.989, 5.664], [6.012, 6.018, 7.032], [2.004, 1.963, 7.033], [2.006, 6.062, 7.073], [2.006, 10.007, 7.11], [6.012, 1.94, 7.126], [6.01, 10.065, 7.116], [2.012, 3.995, 8.374], [6.023, 4.021, 8.424], [5.998, 8.007, 8.47], [1.995, 0.007, 8.522], [2.02, 8.02, 8.55], [6.02, 12.004, 8.632], [3.991, 4.026, 9.767], [0.037, 3.95, 9.775], [7.956, 8.045, 9.901], [3.93, 0.002, 10.008], [0.083, 11.949, 10.047], [4.079, 8.092, 9.962], [4.1, 2.147, 11.296], [0.152, 5.928, 11.237], [7.97, 2.084, 11.346], [7.921, 9.925, 11.48], [3.89, 5.964, 11.297], [3.98, 10.022, 11.49], [6.017, 4.89, 12.553], [6.036, 2.337, 12.744], [1.952, 8.492, 12.67], [2.01, 5.754, 12.79], [1.987, 3.118, 12.921], [5.918, 11.793, 13.06], [0.453, 11.641, 14.765], [4.472, 8.652, 14.761], [4.451, 2.469, 14.676], [0.342, 5.66, 14.655], [3.628, 5.581, 14.936], [7.635, 2.544, 15.059], [2.086, 7.664, 15.027], [6.049, 4.583, 15.007], [2.079, 1.602, 15.064], [6.099, 10.559, 15.227], [7.718, 8.646, 15.335], [3.687, 11.633, 15.351], [2.169, 3.611, 16.692], [6.101, 6.555, 16.712], [2.184, 9.595, 16.803], [6.213, 0.588, 16.81], [3.784, 7.586, 17.216], [7.843, 10.581, 17.248], [3.811, 1.563, 17.195], [7.805, 4.562, 17.105], [1.412, 6.557, 17.434], [5.421, 9.568, 17.576], [1.413, 0.592, 17.522], [5.408, 3.573, 17.418], [3.879, 5.58, 18.904], [7.903, 8.562, 18.933], [3.883, 11.59, 18.955], [7.883, 2.598, 18.905], [5.481, 7.588, 19.348], [1.478, 10.599, 19.361], [5.498, 1.58, 19.296], [1.47, 4.586, 19.283], [3.081, 8.583, 19.642], [7.096, 11.594, 19.659], [3.09, 2.593, 19.595], [7.092, 5.584, 19.571], [1.574, 0.587, 21.113], [5.589, 3.572, 21.063], [1.574, 6.57, 21.089], [5.571, 9.591, 21.125], [3.17, 4.568, 21.357], [7.194, 7.575, 21.401], [3.165, 10.589, 21.414], [7.177, 1.57, 21.406], [0.796, 3.559, 21.777], [4.778, 6.592, 21.76], [0.762, 9.593, 21.806], [4.744, 0.606, 21.799], [3.27, 2.623, 23.379], [7.305, 5.594, 23.21], [3.253, 8.594, 23.273], [7.225, 11.632, 23.197], [4.902, 4.592, 23.367], [0.877, 7.595, 23.514], [4.812, 10.618, 23.518], [0.818, 1.58, 23.52], [2.496, 5.545, 23.962], [6.46, 8.517, 23.949], [2.432, 11.564, 23.944], [6.43, 2.617, 24.034]]}}, {"contact_face": "(110)", "contact_strains_percent": [4.3, -4.8], "area_angstrom2": 96.3, "formula": "Co16Se54Sn48Zn48", "electron_barrier_eV": 1.14, "hole_barrier_eV": 1.15, "interface_energy_J_per_m2": 0.49, "rough_electron_barriers_at_the_semiconductors_upper_and_lower_faces_from_the_field_in_its_middle_eV": [1.19, 1.09], "k_mesh": [6, 2, 1], "largest_force_eV_per_angstrom": 0.101, "relaxation_settled": true, "thickest_mixed_layer_angstrom": 0.0, "contact_atoms": 64, "contact_atoms_over_3.6_angstrom_from_the_semiconductors": 56, "structure_from_the_learned_potential": {"lattice_angstrom": [[4.007, 4.007, 0.0], [-12.022, 12.022, 0.0], [-0.087, -3.455, 39.489]], "species": ["Sn", "Sn", "Sn", "Sn", "Sn", "Sn", "Sn", "Sn", "Sn", "Sn", "Sn", "Sn", "Sn", "Sn", "Sn", "Sn", "Se", "Se", "Se", "Se", "Se", "Se", "Zn", "Zn", "Zn", "Zn", "Zn", "Zn", "Se", "Se", "Se", "Se", "Se", "Se", "Zn", "Zn", "Zn", "Zn", "Zn", "Zn", "Se", "Se", "Se", "Se", "Se", "Se", "Zn", "Zn", "Zn", "Zn", "Zn", "Zn", "Se", "Se", "Se", "Se", "Se", "Se", "Zn", "Zn", "Zn", "Zn", "Zn", "Zn", "Se", "Se", "Se", "Se", "Se", "Se", "Zn", "Zn", "Zn", "Zn", "Zn", "Zn", "Se", "Se", "Se", "Se", "Se", "Se", "Zn", "Zn", "Zn", "Zn", "Zn", "Zn", "Se", "Se", "Se", "Se", "Se", "Se", "Zn", "Zn", "Zn", "Zn", "Zn", "Zn", "Se", "Se", "Se", "Se", "Se", "Se", "Zn", "Zn", "Zn", "Zn", "Zn", "Zn", "Se", "Se", "Se", "Se", "Se", "Se", "Sn", "Sn", "Sn", "Sn", "Sn", "Sn", "Sn", "Sn", "Sn", "Sn", "Sn", "Sn", "Sn", "Sn", "Sn", "Sn", "Co", "Co", "Co", "Co", "Co", "Co", "Co", "Co", "Sn", "Sn", "Sn", "Sn", "Sn", "Sn", "Sn", "Sn", "Sn", "Sn", "Sn", "Sn", "Sn", "Sn", "Sn", "Sn", "Co", "Co", "Co", "Co", "Co", "Co", "Co", "Co"], "cartesian_positions_angstrom": [[0.104, 3.442, -16.81], [-0.953, 8.441, -16.76], [-6.919, 14.508, -16.76], [-5.97, 9.477, -16.7], [-4.056, 7.365, -15.38], [1.151, 6.513, -15.322], [-7.93, 11.442, -15.314], [-4.949, 12.609, -15.254], [-10.024, 13.594, -15.248], [-2.9, 10.369, -15.232], [-1.773, 5.378, -15.208], [3.265, 4.34, -15.2], [0.45, 3.853, -13.223], [-0.476, 7.963, -13.099], [-3.382, 8.196, -12.714], [-6.835, 11.942, -12.474], [-7.995, 14.135, -11.502], [-0.013, 1.861, -11.502], [-0.001, 5.977, -11.31], [-8.028, 9.845, -11.342], [-4.021, 5.998, -11.242], [-4.071, 10.218, -11.265], [-9.995, 13.98, -10.089], [-1.886, 2.034, -9.97], [-10.063, 10.125, -9.977], [-1.97, 5.96, -9.838], [-2.099, 10.066, -9.83], [-6.116, 9.957, -9.831], [2.018, 3.988, -8.605], [-6.031, 12.061, -8.533], [-10.029, 12.074, -8.526], [-1.998, 8.006, -8.498], [-1.985, 3.969, -8.478], [-6.015, 8.005, -8.399], [3.99, 4.011, -7.125], [0.066, 3.988, -7.11], [-8.023, 12.048, -7.11], [-3.997, 3.986, -7.068], [-4.071, 12.04, -7.064], [-3.984, 8.01, -7.042], [-8.02, 10.041, -5.67], [-8.018, 14.042, -5.676], [-4.002, 5.995, -5.662], [-4.009, 10.025, -5.66], [0.001, 1.997, -5.678], [0.005, 5.989, -5.673], [-2.004, 10.018, -4.25], [-6.011, 10.018, -4.25], [2.004, 6.011, -4.25], [-2.004, 6.011, -4.25], [-6.011, 14.025, -4.25], [2.004, 2.004, -4.25], [-6.011, 8.014, -2.834], [-6.011, 12.022, -2.834], [-2.004, 4.007, -2.834], [-2.004, 8.014, -2.834], [-10.018, 12.022, -2.834], [2.004, 4.007, -2.834], [0.0, 8.014, -1.417], [-4.007, 8.014, -1.417], [4.007, 4.007, -1.417], [0.0, 4.007, -1.417], [-4.007, 12.022, -1.417], [-8.014, 12.022, -1.417], [-4.007, 6.011, 0.0], [-4.007, 10.018, 0.0], [0.0, 2.004, 0.0], [0.0, 6.011, 0.0], [-8.014, 10.018, 0.0], [-8.014, 14.025, 0.0], [2.004, 6.011, 1.417], [-2.004, 6.011, 1.417], [-6.011, 14.025, 1.417], [2.004, 2.004, 1.417], [-2.004, 10.018, 1.417], [-6.011, 10.018, 1.417], [-2.004, 4.007, 2.834], [-2.004, 8.014, 2.834], [-10.018, 12.022, 2.834], [2.004, 4.007, 2.834], [-6.011, 8.014, 2.834], [-6.011, 12.022, 2.834], [4.007, 4.007, 4.25], [0.0, 4.007, 4.25], [-4.007, 12.022, 4.25], [-8.014, 12.022, 4.25], [0.0, 8.014, 4.25], [-4.007, 8.014, 4.25], [-0.013, 2.002, 5.669], [-0.027, 6.013, 5.665], [-7.993, 10.016, 5.666], [-8.007, 14.027, 5.67], [-4.024, 6.012, 5.671], [-3.995, 10.017, 5.671], [2.001, 2.003, 7.071], [-9.994, 10.022, 7.073], [-2.033, 2.002, 7.072], [-5.991, 10.0, 7.095], [-2.029, 6.032, 7.096], [-6.013, 6.012, 7.12], [-5.951, 12.022, 8.49], [-2.072, 4.008, 8.489], [1.947, 4.008, 8.485], [-9.976, 12.02, 8.488], [-5.971, 8.02, 8.541], [-2.052, 8.012, 8.542], [3.997, 4.01, 9.824], [-7.931, 12.058, 9.889], [-0.095, 3.979, 9.891], [-4.055, 4.122, 9.934], [-3.965, 11.915, 9.936], [-4.011, 8.018, 10.07], [-8.104, 14.054, 11.345], [0.071, 1.978, 11.344], [-0.036, 6.023, 11.361], [-7.996, 10.012, 11.364], [-4.187, 5.995, 11.453], [-3.845, 10.04, 11.455], [-10.077, 11.406, 12.515], [2.042, 4.64, 12.527], [-5.861, 10.971, 12.916], [-2.174, 5.075, 12.924], [-2.962, 6.966, 15.239], [-5.062, 9.079, 15.229], [-8.908, 13.001, 15.263], [0.88, 3.069, 15.284], [-1.965, 1.992, 15.311], [-6.06, 14.071, 15.3], [-7.872, 7.972, 15.305], [-0.152, 8.086, 15.324], [-0.011, 0.018, 16.68], [-7.012, 11.028, 16.731], [-1.017, 5.027, 16.76], [-6.014, 6.026, 16.782], [-7.492, 13.551, 17.564], [-6.487, 8.531, 17.574], [-1.529, 7.527, 17.581], [-0.531, 2.514, 17.586], [-9.512, 11.544, 17.537], [-4.51, 10.521, 17.532], [-3.509, 5.538, 17.567], [1.487, 4.525, 17.563], [1.998, 2.021, 18.179], [-8.999, 9.026, 18.209], [-4.013, 8.03, 18.25], [-3.036, 3.023, 18.23], [-11.002, 11.034, 19.711], [-6.0, 10.028, 19.74], [-5.016, 5.008, 19.772], [0.008, 3.995, 19.761], [-8.03, 12.054, 19.723], [-7.026, 7.055, 19.756], [-2.046, 6.017, 19.765], [-1.024, 1.019, 19.741], [-9.019, 9.058, 21.262], [-4.037, 8.021, 21.315], [-3.012, 2.986, 21.245], [2.014, 2.012, 21.253], [-9.517, 11.547, 21.917], [-4.514, 10.569, 21.88], [-3.547, 5.48, 22.007], [1.502, 4.532, 21.997], [-7.511, 13.544, 21.872], [-6.522, 8.558, 21.988], [-1.54, 7.499, 21.909], [-0.486, 2.501, 21.97]]}, "structure_relaxed_in_r2scan": {"lattice_angstrom": [[4.007, 4.007, 0.0], [-12.022, 12.022, 0.0], [-0.097, -3.437, 39.402]], "species": ["Sn", "Sn", "Sn", "Sn", "Sn", "Sn", "Sn", "Sn", "Sn", "Sn", "Sn", "Sn", "Sn", "Sn", "Sn", "Sn", "Se", "Se", "Se", "Se", "Se", "Se", "Zn", "Zn", "Zn", "Zn", "Zn", "Zn", "Se", "Se", "Se", "Se", "Se", "Se", "Zn", "Zn", "Zn", "Zn", "Zn", "Zn", "Se", "Se", "Se", "Se", "Se", "Se", "Zn", "Zn", "Zn", "Zn", "Zn", "Zn", "Se", "Se", "Se", "Se", "Se", "Se", "Zn", "Zn", "Zn", "Zn", "Zn", "Zn", "Se", "Se", "Se", "Se", "Se", "Se", "Zn", "Zn", "Zn", "Zn", "Zn", "Zn", "Se", "Se", "Se", "Se", "Se", "Se", "Zn", "Zn", "Zn", "Zn", "Zn", "Zn", "Se", "Se", "Se", "Se", "Se", "Se", "Zn", "Zn", "Zn", "Zn", "Zn", "Zn", "Se", "Se", "Se", "Se", "Se", "Se", "Zn", "Zn", "Zn", "Zn", "Zn", "Zn", "Se", "Se", "Se", "Se", "Se", "Se", "Sn", "Sn", "Sn", "Sn", "Sn", "Sn", "Sn", "Sn", "Sn", "Sn", "Sn", "Sn", "Sn", "Sn", "Sn", "Sn", "Co", "Co", "Co", "Co", "Co", "Co", "Co", "Co", "Sn", "Sn", "Sn", "Sn", "Sn", "Sn", "Sn", "Sn", "Sn", "Sn", "Sn", "Sn", "Sn", "Sn", "Sn", "Sn", "Co", "Co", "Co", "Co", "Co", "Co", "Co", "Co"], "cartesian_positions_angstrom": [[0.121, 3.419, -16.821], [-0.91, 8.43, -16.805], [-6.914, 14.503, -16.721], [-5.973, 9.45, -16.757], [-3.995, 7.319, -15.307], [1.169, 6.481, -15.272], [-8.053, 11.406, -15.247], [-4.923, 12.56, -15.153], [-10.051, 13.627, -15.214], [-2.866, 10.367, -15.137], [-1.756, 5.31, -15.142], [3.294, 4.329, -15.226], [0.401, 3.929, -13.206], [-0.536, 8.021, -13.079], [-3.419, 8.158, -12.631], [-6.903, 11.946, -12.528], [-7.978, 14.144, -11.524], [-0.032, 1.888, -11.518], [-0.01, 6.024, -11.298], [-7.98, 9.843, -11.334], [-4.052, 5.95, -11.189], [-4.072, 10.244, -11.252], [-10.002, 13.997, -10.122], [-1.881, 2.045, -9.969], [-10.038, 10.122, -9.998], [-1.962, 5.948, -9.822], [-2.136, 10.067, -9.792], [-6.095, 9.98, -9.813], [2.02, 3.991, -8.611], [-6.025, 12.079, -8.52], [-10.027, 12.083, -8.552], [-2.013, 7.999, -8.475], [-1.98, 3.964, -8.457], [-6.013, 8.019, -8.385], [3.995, 4.012, -7.142], [0.08, 3.983, -7.106], [-8.032, 12.06, -7.117], [-4.0, 3.982, -7.064], [-4.072, 12.054, -7.055], [-3.991, 8.009, -7.019], [-8.021, 10.058, -5.668], [-8.018, 14.051, -5.68], [-4.004, 5.987, -5.655], [-4.009, 10.033, -5.654], [0.004, 1.992, -5.68], [0.005, 5.984, -5.672], [-2.004, 10.018, -4.25], [-6.011, 10.018, -4.25], [2.004, 6.011, -4.25], [-2.004, 6.011, -4.25], [-6.011, 14.025, -4.25], [2.004, 2.004, -4.25], [-6.011, 8.014, -2.834], [-6.011, 12.022, -2.834], [-2.004, 4.007, -2.834], [-2.004, 8.014, -2.834], [-10.018, 12.022, -2.834], [2.004, 4.007, -2.834], [0.0, 8.014, -1.417], [-4.007, 8.014, -1.417], [4.007, 4.007, -1.417], [0.0, 4.007, -1.417], [-4.007, 12.022, -1.417], [-8.014, 12.022, -1.417], [-4.007, 6.011, 0.0], [-4.007, 10.018, 0.0], [0.0, 2.004, 0.0], [0.0, 6.011, 0.0], [-8.014, 10.018, 0.0], [-8.014, 14.025, 0.0], [2.004, 6.011, 1.417], [-2.004, 6.011, 1.417], [-6.011, 14.025, 1.417], [2.004, 2.004, 1.417], [-2.004, 10.018, 1.417], [-6.011, 10.018, 1.417], [-2.004, 4.007, 2.834], [-2.004, 8.014, 2.834], [-10.018, 12.022, 2.834], [2.004, 4.007, 2.834], [-6.011, 8.014, 2.834], [-6.011, 12.022, 2.834], [4.007, 4.007, 4.25], [0.0, 4.007, 4.25], [-4.007, 12.022, 4.25], [-8.014, 12.022, 4.25], [0.0, 8.014, 4.25], [-4.007, 8.014, 4.25], [-0.014, 2.002, 5.667], [-0.028, 6.014, 5.662], [-7.988, 10.015, 5.662], [-8.004, 14.028, 5.667], [-4.022, 6.012, 5.671], [-3.993, 10.017, 5.67], [2.002, 2.003, 7.07], [-9.991, 10.022, 7.068], [-2.033, 2.001, 7.07], [-5.99, 9.992, 7.095], [-2.025, 6.037, 7.096], [-6.011, 6.011, 7.121], [-5.952, 12.02, 8.478], [-2.066, 4.01, 8.482], [1.947, 4.008, 8.477], [-9.969, 12.021, 8.477], [-5.964, 8.014, 8.545], [-2.05, 8.017, 8.545], [4.001, 4.004, 9.815], [-7.923, 12.057, 9.891], [-0.095, 3.976, 9.896], [-4.049, 4.14, 9.928], [-3.968, 11.893, 9.923], [-4.006, 8.014, 10.083], [-8.1, 14.054, 11.332], [0.081, 1.971, 11.328], [-0.019, 6.028, 11.354], [-7.998, 10.005, 11.351], [-4.16, 5.99, 11.474], [-3.851, 10.041, 11.465], [-10.077, 11.404, 12.499], [2.061, 4.649, 12.524], [-5.886, 10.9, 12.928], [-2.125, 5.123, 12.936], [-2.929, 6.99, 15.212], [-5.086, 9.018, 15.19], [-8.891, 13.026, 15.216], [0.888, 3.064, 15.266], [-1.946, 2.011, 15.258], [-6.062, 14.073, 15.25], [-7.903, 7.984, 15.289], [-0.117, 8.08, 15.327], [-0.021, 0.025, 16.61], [-6.996, 11.036, 16.804], [-1.023, 5.032, 16.879], [-6.01, 6.018, 16.906], [-7.478, 13.557, 17.521], [-6.488, 8.515, 17.559], [-1.525, 7.529, 17.566], [-0.548, 2.518, 17.558], [-9.504, 11.545, 17.423], [-4.516, 10.48, 17.387], [-3.499, 5.553, 17.495], [1.47, 4.553, 17.47], [1.999, 2.03, 18.097], [-8.995, 9.015, 18.171], [-4.01, 8.032, 18.243], [-3.031, 3.032, 18.234], [-10.992, 11.026, 19.639], [-5.99, 10.01, 19.728], [-4.987, 5.0, 19.782], [0.036, 3.962, 19.742], [-8.043, 12.058, 19.675], [-7.046, 7.078, 19.746], [-2.051, 6.039, 19.767], [-1.023, 1.019, 19.692], [-9.01, 9.06, 21.245], [-4.046, 8.014, 21.3], [-2.992, 2.994, 21.215], [2.005, 2.014, 21.215], [-9.527, 11.536, 21.859], [-4.52, 10.564, 21.846], [-3.536, 5.489, 22.073], [1.513, 4.533, 21.969], [-7.512, 13.55, 21.796], [-6.52, 8.541, 22.133], [-1.532, 7.508, 21.952], [-0.493, 2.499, 22.016]]}}, {"contact_face": "(110)", "contact_strains_percent": [5.8, 4.3], "area_angstrom2": 80.3, "formula": "Co13Se45Sn37Zn40", "electron_barrier_eV": 0.99, "hole_barrier_eV": 1.3, "interface_energy_J_per_m2": 0.45, "rough_electron_barriers_at_the_semiconductors_upper_and_lower_faces_from_the_field_in_its_middle_eV": [0.85, 1.13], "k_mesh": [6, 2, 1], "largest_force_eV_per_angstrom": 0.085, "relaxation_settled": true, "thickest_mixed_layer_angstrom": 0.0, "contact_atoms": 50, "contact_atoms_over_3.6_angstrom_from_the_semiconductors": 39, "structure_from_the_learned_potential": {"lattice_angstrom": [[4.007, 4.007, 0.0], [-12.022, 8.015, 0.0], [1.494, -3.448, 38.623]], "species": ["Sn", "Sn", "Sn", "Sn", "Sn", "Sn", "Sn", "Sn", "Sn", "Sn", "Sn", "Sn", "Co", "Se", "Se", "Se", "Se", "Se", "Zn", "Zn", "Zn", "Zn", "Zn", "Se", "Se", "Se", "Se", "Se", "Zn", "Zn", "Zn", "Zn", "Zn", "Se", "Se", "Se", "Se", "Se", "Zn", "Zn", "Zn", "Zn", "Zn", "Se", "Se", "Se", "Se", "Se", "Zn", "Zn", "Zn", "Zn", "Zn", "Se", "Se", "Se", "Se", "Se", "Zn", "Zn", "Zn", "Zn", "Zn", "Se", "Se", "Se", "Se", "Se", "Zn", "Zn", "Zn", "Zn", "Zn", "Se", "Se", "Se", "Se", "Se", "Zn", "Zn", "Zn", "Zn", "Zn", "Se", "Se", "Se", "Se", "Se", "Zn", "Zn", "Zn", "Zn", "Zn", "Se", "Se", "Se", "Se", "Se", "Sn", "Sn", "Sn", "Sn", "Sn", "Sn", "Sn", "Sn", "Sn", "Sn", "Sn", "Sn", "Sn", "Co", "Co", "Co", "Co", "Co", "Co", "Sn", "Sn", "Sn", "Sn", "Sn", "Sn", "Sn", "Sn", "Sn", "Sn", "Sn", "Sn", "Co", "Co", "Co", "Co", "Co", "Co"], "cartesian_positions_angstrom": [[2.84, 3.795, -16.109], [-7.881, 6.3, -16.099], [-2.783, 4.954, -15.989], [-6.85, 9.765, -15.005], [-10.049, 8.752, -14.871], [-0.345, 2.746, -14.816], [-4.834, 7.147, -14.714], [0.278, 5.755, -14.727], [-5.856, 4.059, -14.704], [2.579, 3.998, -12.934], [-7.931, 7.76, -13.029], [-2.686, 4.18, -12.786], [-0.017, 4.124, -12.694], [-3.887, 6.139, -11.429], [-0.095, 2.107, -11.388], [0.074, 6.034, -11.297], [-8.118, 10.027, -11.368], [-8.015, 5.738, -11.368], [-5.943, 5.946, -10.028], [-5.989, 10.031, -9.963], [-2.003, 6.109, -9.889], [1.917, 1.932, -9.913], [-1.99, 2.027, -9.804], [-6.016, 7.985, -8.589], [1.997, 3.966, -8.504], [-10.047, 7.977, -8.501], [-1.982, 4.068, -8.479], [-5.984, 4.059, -8.465], [-7.995, 7.995, -7.124], [-4.032, 8.03, -7.115], [0.009, 4.013, -7.065], [3.986, 3.977, -7.067], [-3.98, 4.033, -7.06], [-0.001, 1.992, -5.67], [-8.02, 6.012, -5.678], [-8.014, 9.984, -5.673], [0.006, 6.022, -5.661], [-4.008, 6.042, -5.664], [-6.011, 10.018, -4.25], [-2.004, 6.011, -4.25], [-6.011, 6.011, -4.25], [2.004, 2.004, -4.25], [-2.004, 2.004, -4.25], [-10.018, 8.014, -2.834], [-2.004, 8.014, -2.834], [-6.011, 8.014, -2.834], [2.004, 4.007, -2.834], [-2.004, 4.007, -2.834], [-4.007, 8.014, -1.417], [0.0, 4.007, -1.417], [-4.007, 4.007, -1.417], [-8.014, 8.014, -1.417], [0.0, 0.0, -1.417], [-8.014, 6.011, 0.0], [0.0, 6.011, 0.0], [-4.007, 6.011, 0.0], [-8.014, 10.018, 0.0], [0.0, 2.004, 0.0], [-2.004, 6.011, 1.417], [2.004, 2.004, 1.417], [-2.004, 2.004, 1.417], [-6.011, 6.011, 1.417], [-6.011, 10.018, 1.417], [-2.004, 8.014, 2.834], [2.004, 4.007, 2.834], [-2.004, 4.007, 2.834], [-6.011, 8.014, 2.834], [-10.018, 8.014, 2.834], [0.0, 4.007, 4.25], [-8.014, 8.014, 4.25], [0.0, 0.0, 4.25], [-4.007, 4.007, 4.25], [-4.007, 8.014, 4.25], [0.0, 6.011, 5.676], [-8.026, 10.023, 5.677], [-0.001, 2.002, 5.674], [-3.999, 6.005, 5.672], [-8.02, 6.012, 5.667], [-6.011, 5.989, 7.064], [-6.017, 10.065, 7.08], [-2.001, 1.993, 7.081], [-1.999, 6.008, 7.087], [-10.027, 10.002, 7.101], [-6.008, 8.016, 8.433], [1.98, 4.006, 8.519], [-1.978, 3.996, 8.515], [-2.006, 8.006, 8.525], [-10.032, 8.029, 8.554], [-4.062, 8.103, 9.878], [-3.978, 3.998, 9.889], [-7.938, 8.103, 9.906], [3.942, 3.962, 9.962], [0.007, 3.986, 9.958], [-8.211, 6.063, 11.311], [-4.047, 6.018, 11.303], [0.015, 6.024, 11.368], [-7.832, 10.033, 11.412], [-0.04, 2.002, 11.423], [-9.882, 8.856, 12.676], [-6.241, 5.322, 12.823], [-2.026, 6.382, 13.208], [-2.06, 1.643, 13.443], [-4.512, 9.26, 15.32], [1.988, 2.371, 15.302], [-3.352, 3.751, 15.297], [-7.011, 11.265, 15.316], [-0.325, 4.558, 15.345], [-5.336, 6.219, 15.401], [-7.831, 8.243, 16.59], [-2.348, 6.97, 16.671], [-1.091, 1.455, 16.651], [-6.844, 5.54, 17.426], [-1.87, 4.328, 17.439], [-8.56, 10.858, 17.483], [-5.08, 7.762, 17.478], [0.349, 6.108, 17.417], [-10.546, 8.857, 17.457], [-5.86, 10.274, 18.051], [-4.352, 4.935, 18.156], [0.862, 3.489, 18.126], [-6.619, 7.177, 19.536], [-1.309, 5.775, 19.564], [-0.067, 0.39, 19.623], [-3.476, 8.073, 19.554], [-2.215, 2.603, 19.566], [-8.913, 9.33, 19.566], [-4.375, 4.776, 21.078], [0.785, 3.479, 21.091], [-5.666, 10.356, 20.969], [-5.148, 7.896, 21.594], [0.213, 6.111, 21.712], [-10.419, 8.807, 21.635], [-6.926, 5.593, 21.639], [-1.812, 4.162, 21.644], [-8.606, 10.933, 21.874]]}, "structure_relaxed_in_r2scan": {"lattice_angstrom": [[4.007, 4.007, 0.0], [-12.022, 8.015, 0.0], [1.515, -3.455, 38.52]], "species": ["Sn", "Sn", "Sn", "Sn", "Sn", "Sn", "Sn", "Sn", "Sn", "Sn", "Sn", "Sn", "Co", "Se", "Se", "Se", "Se", "Se", "Zn", "Zn", "Zn", "Zn", "Zn", "Se", "Se", "Se", "Se", "Se", "Zn", "Zn", "Zn", "Zn", "Zn", "Se", "Se", "Se", "Se", "Se", "Zn", "Zn", "Zn", "Zn", "Zn", "Se", "Se", "Se", "Se", "Se", "Zn", "Zn", "Zn", "Zn", "Zn", "Se", "Se", "Se", "Se", "Se", "Zn", "Zn", "Zn", "Zn", "Zn", "Se", "Se", "Se", "Se", "Se", "Zn", "Zn", "Zn", "Zn", "Zn", "Se", "Se", "Se", "Se", "Se", "Zn", "Zn", "Zn", "Zn", "Zn", "Se", "Se", "Se", "Se", "Se", "Zn", "Zn", "Zn", "Zn", "Zn", "Se", "Se", "Se", "Se", "Se", "Sn", "Sn", "Sn", "Sn", "Sn", "Sn", "Sn", "Sn", "Sn", "Sn", "Sn", "Sn", "Sn", "Co", "Co", "Co", "Co", "Co", "Co", "Sn", "Sn", "Sn", "Sn", "Sn", "Sn", "Sn", "Sn", "Sn", "Sn", "Sn", "Sn", "Co", "Co", "Co", "Co", "Co", "Co"], "cartesian_positions_angstrom": [[2.74, 3.685, -16.137], [-7.897, 6.327, -16.008], [-2.736, 4.979, -15.908], [-6.929, 9.807, -14.923], [-10.15, 8.76, -14.84], [-0.391, 2.719, -14.765], [-4.835, 7.15, -14.66], [0.355, 5.735, -14.694], [-5.758, 4.069, -14.667], [2.59, 3.975, -12.948], [-8.054, 7.739, -13.048], [-2.645, 4.245, -12.828], [0.004, 4.123, -12.691], [-3.88, 6.161, -11.418], [-0.08, 2.086, -11.382], [0.068, 6.052, -11.305], [-8.127, 10.003, -11.35], [-8.014, 5.75, -11.35], [-5.933, 5.954, -10.029], [-5.99, 10.028, -9.953], [-1.981, 6.115, -9.892], [1.909, 1.927, -9.903], [-1.996, 2.027, -9.832], [-6.017, 7.984, -8.574], [1.994, 3.971, -8.5], [-10.051, 7.972, -8.487], [-1.988, 4.066, -8.481], [-5.983, 4.064, -8.461], [-7.998, 7.993, -7.12], [-4.031, 8.032, -7.118], [0.003, 4.014, -7.074], [3.978, 3.978, -7.066], [-3.979, 4.033, -7.061], [-0.002, 1.994, -5.667], [-8.018, 6.011, -5.672], [-8.015, 9.986, -5.668], [0.007, 6.021, -5.658], [-4.007, 6.043, -5.661], [-6.011, 10.018, -4.25], [-2.004, 6.011, -4.25], [-6.011, 6.011, -4.25], [2.004, 2.004, -4.25], [-2.004, 2.004, -4.25], [-10.018, 8.014, -2.834], [-2.004, 8.014, -2.834], [-6.011, 8.014, -2.834], [2.004, 4.007, -2.834], [-2.004, 4.007, -2.834], [-4.007, 8.014, -1.417], [0.0, 4.007, -1.417], [-4.007, 4.007, -1.417], [-8.014, 8.014, -1.417], [0.0, 0.0, -1.417], [-8.014, 6.011, 0.0], [0.0, 6.011, 0.0], [-4.007, 6.011, 0.0], [-8.014, 10.018, 0.0], [0.0, 2.004, 0.0], [-2.004, 6.011, 1.417], [2.004, 2.004, 1.417], [-2.004, 2.004, 1.417], [-6.011, 6.011, 1.417], [-6.011, 10.018, 1.417], [-2.004, 8.014, 2.834], [2.004, 4.007, 2.834], [-2.004, 4.007, 2.834], [-6.011, 8.014, 2.834], [-10.018, 8.014, 2.834], [0.0, 4.007, 4.25], [-8.014, 8.014, 4.25], [0.0, 0.0, 4.25], [-4.007, 4.007, 4.25], [-4.007, 8.014, 4.25], [0.009, 6.012, 5.674], [-8.027, 10.022, 5.677], [0.006, 2.001, 5.673], [-3.989, 6.007, 5.671], [-8.018, 6.012, 5.67], [-6.003, 5.998, 7.062], [-6.02, 10.065, 7.089], [-1.992, 1.985, 7.082], [-1.989, 6.017, 7.089], [-10.024, 9.995, 7.112], [-6.007, 8.017, 8.443], [1.982, 4.004, 8.522], [-1.956, 3.998, 8.5], [-1.981, 8.018, 8.519], [-10.038, 8.023, 8.558], [-4.043, 8.139, 9.865], [-3.944, 3.992, 9.885], [-7.95, 8.096, 9.917], [3.937, 3.96, 9.987], [0.011, 3.983, 9.968], [-8.196, 6.063, 11.324], [-3.962, 6.048, 11.271], [0.033, 6.032, 11.372], [-7.842, 10.015, 11.405], [-0.069, 2.006, 11.434], [-9.908, 8.93, 12.716], [-6.149, 5.371, 12.763], [-1.99, 6.445, 13.17], [-2.078, 1.75, 13.518], [-4.522, 9.22, 15.346], [1.912, 2.422, 15.283], [-3.345, 3.825, 15.295], [-7.027, 11.209, 15.308], [-0.342, 4.557, 15.314], [-5.338, 6.182, 15.383], [-8.015, 8.245, 16.515], [-2.26, 6.972, 16.887], [-1.149, 1.474, 16.681], [-6.81, 5.54, 17.397], [-1.855, 4.284, 17.458], [-8.646, 10.866, 17.464], [-4.865, 7.615, 17.467], [0.308, 6.144, 17.34], [-10.646, 8.87, 17.378], [-5.918, 10.183, 17.964], [-4.302, 4.987, 18.205], [0.817, 3.516, 18.119], [-6.646, 7.182, 19.448], [-1.259, 5.782, 19.591], [-0.105, 0.39, 19.584], [-3.461, 8.101, 19.581], [-2.197, 2.602, 19.555], [-8.948, 9.291, 19.495], [-4.385, 4.807, 21.101], [0.834, 3.473, 21.113], [-5.835, 10.319, 20.913], [-5.183, 7.893, 21.535], [0.289, 6.122, 21.676], [-10.457, 8.789, 21.57], [-6.934, 5.596, 21.628], [-1.806, 4.224, 21.67], [-8.541, 10.831, 21.787]]}}], "notes_on_the_results": {"notes": ["in cells 1, 2, 3 and 4 the two interfaces together are rich in the semiconductor's anions, as the search could choose among a face's endings and add atoms; a real contact with fewer to draw on could have another barrier", "the search could add or remove atoms at the chemical potentials given, as if from a reservoir, and the interface energy includes what that gained; had the two crystals been their only source, with pure elements left over, the same cells would give 0.98 J/m², or less if those elements reacted in turn", "the calculated gap is 0.2 to 0.4 eV narrower than the measured one"]}, "run_times": ["structure search with the learned potential PET-MAD, 4 runs (135 to 184 atoms): 566 to 765 s each on 16 vCPUs (AMD EPYC, Intel Xeon).", "r²SCAN relaxation in our DFT code, 3 runs (135 to 166 atoms): 251 to 773 s each on 16 vCPUs (AMD EPYC, Intel Xeon).", "r²SCAN single point in our DFT code (142 atoms): 844 s on 60 vCPUs (Intel Xeon).", "r²SCAN relaxation in our DFT code (184 atoms): 337 s on 60 vCPUs (Intel Xeon).", "r²SCAN single point in our DFT code, 2 runs (166 to 184 atoms): 212 s each on 60 vCPUs (Intel Xeon).", "r²SCAN single point in our DFT code (135 atoms): 346 s on 16 vCPUs (AMD EPYC)."]}